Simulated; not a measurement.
{"formula": "AgSn2(PO4)3", "space_group": "R-3c", "property": "Seebeck coefficient against doping and temperature", "of": {"carriers": "electrons"}, "method": {"name": "Boltzmann equation at a constant relaxation time, on HSE06's bands with spin–orbit coupling, as our own script fitted them to its levels and r²SCAN's", "program": "The DFT code and BoltzTraP2 26.3.1", "known_error": "In our only tests with gaps over 1 eV in r²SCAN, on three oxides and TiCoSb, whose gaps reach 2.2 eV, it fell short of all 14 measured coefficients, typically by a third."}, "notes": ["BoltzTraP2 interpolated the bands from 40 k-points that symmetry leaves distinct, and misses further points near the edges by about 2 meV.", "Each mass is that of one parabolic band with as many electrons and the same conductivity or Seebeck coefficient.", "The values without an axis are for grains of all orientations side by side.", "While one sign of carrier conducts, the coefficient depends on how the relaxation time changes with energy, and not on its length. The second set of values has scattering in proportion to the density of states, which in doped crystals missed measurements by more, nearly always falling short, and sometimes had the wrong sign.", "The highest power factor is sought among the dopings of 10¹⁷ to 10²¹ per cm³ that give the coefficient the carriers' own sign, and leave the Fermi level within 0.5 eV of the gap.", "Doping only moves the Fermi level in the static crystal's bands, which is crude at 10²¹ per cm³. Phonon drag and polarons are left out, and whether the crystal can be so doped or so heated isn't calculated.", "The remaining notes are on the crystal's structure and ground state.", "r²SCAN puts Cu's and Ag's filled d levels too high, so such a compound's gap is typically 0.8 to 1.5 eV too narrow, and can close."], "caution": "Some of these results are doubtful; see the notes after them.", "values": {"net_doping_per_cm3": [1e+18, 1e+19, 1e+20, 1e+21], "seebeck_coefficient_microvolt_per_K": {"300 K": [-380, -192, -57, null], "600 K": [-470, -275, -107, null], "900 K": [-523, -327, -147, null]}, "seebeck_coefficient_with_scattering_by_density_of_states_microvolt_per_K": {"300 K": [-332, -151, -36, null], "600 K": [-422, -229, -72, null], "900 K": [-473, -278, -105, null]}, "seebeck_coefficient_by_axis_microvolt_per_K": {"a": {"300 K": [-380, -192, -57, null], "600 K": [-470, -275, -107, null], "900 K": [-523, -326, -147, null]}, "c": {"300 K": [-380, -192, -58, null], "600 K": [-470, -276, -108, null], "900 K": [-524, -328, -149, null]}}, "conductivity_over_relaxation_time_1e18_per_ohm_m_s": {"300 K": [0.067, 0.67, 6.4, null], "600 K": [0.065, 0.65, 6.3, null], "900 K": [0.064, 0.63, 6.1, null]}, "conductivity_over_relaxation_time_by_axis_1e18_per_ohm_m_s": {"a": {"300 K": [0.067, 0.66, 6.3, null], "600 K": [0.065, 0.65, 6.2, null], "900 K": [0.063, 0.63, 6.1, null]}, "c": {"300 K": [0.068, 0.68, 6.5, null], "600 K": [0.066, 0.66, 6.4, null], "900 K": [0.065, 0.65, 6.3, null]}}, "fermi_level_above_the_conduction_band_bottom_eV": {"300 K": [-0.05, 0.02, 0.18, null], "600 K": [-0.15, -0.02, 0.17, null], "900 K": [-0.28, -0.09, 0.15, null]}, "conductivity_mass_in_electron_masses": {"300 K": [0.42, 0.42, 0.44, null], "600 K": [0.43, 0.43, 0.45, null], "900 K": [0.44, 0.44, 0.46, null]}, "seebeck_mass_in_electron_masses": {"300 K": [0.41, 0.41, 0.42, null], "600 K": [0.42, 0.42, 0.42, null], "900 K": [0.42, 0.42, 0.43, null]}, "highest_power_factor_over_relaxation_time_1e10_W_per_m_K2_s": {"300 K": 2.7, "600 K": 7.4, "900 K": 13}, "doping_at_that_power_factor_per_cm3": {"300 K": 2e+19, "600 K": 6e+19, "900 K": 1e+20}, "seebeck_coefficient_at_that_power_factor_microvolt_per_K": {"300 K": -129, "600 K": -136, "900 K": -132}, "gap_of_these_bands_eV": 4.33}, "structure": {"cell": {"a": 8.658, "c": 22.618}, "sites": [["Ag", "6b", 0, 0, 0], ["Sn", "12c", 0, 0, 0.147], ["P", "18e", 0.2915, 0, 0.25], ["O", "36f", 0.0232, 0.1899, 0.9114], ["O", "36f", 0.0275, 0.2089, 0.1942]], "relaxed_in": "r²SCAN", "starting_structure": "a calculated one from the Materials Cloud three-dimensional crystals database, as copied in the data set Massive Atomic Diversity"}, "ground_state": {"method": "r²SCAN", "program": "dft", "energy_above_hull_meV_per_atom": 0, "magnetic_order": "none"}, "notes_on_the_results": {"notes": ["The bands are r²SCAN's, corrected by a fit to HSE06's own levels at 34 k-points. Near the edges the fit misses a point that is left out of it by about 2 meV, on average.", "The bands have a gap of 4.33 eV, against a gap of 2.97 eV in r²SCAN with spin–orbit coupling.", "Within 0.3 eV of their bottom, the conduction bands have minima at Γ (one valley).", "A null Seebeck coefficient at one doping is where the Fermi level would lie over 0.5 eV beyond the gap, which wasn't calculated."]}, "run_times": {"this_property": ["r²SCAN+SOC single point with band energies, 5 runs (36 atoms, 25 k-points): from 17 s (bands at 4 k-points) to 59 s (bands at 36 k-points) on 16 vCPUs (AMD EPYC), summing to 2.7 min.", "Gaussian-process model of a hybrid's correction to the bands, 3 runs: 1 to 2 s each on 4 vCPUs (AMD EPYC), summing to 5 s.", "HSE06+SOC single point with band energies, 5 runs (36 atoms, 2×2×2 k-mesh, bands at 6 k-points, light settings): 2.2 to 2.8 min each on 32 vCPUs (AMD EPYC), summing to 12 min.", "BoltzTraP2, band interpolation and Boltzmann transport (36 atoms, 14 bands, 40 irreducible k-points): 5 s on 4 vCPUs (AMD EPYC).", "BoltzTraP2, band interpolation and search for valleys (36 atoms, 14 bands, 40 irreducible k-points): 3 s on 4 vCPUs (AMD EPYC).", "Together these used 7.4 vCPU-hours."]}}